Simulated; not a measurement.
{"formula": "Na4Al3Si3O12Cl", "space_group": "P-43n", "property": "electric field gradients and quadrupole couplings", "method": {"name": "r²SCAN", "program": "dft", "known_error": "In our tests on 74 crystals, 83 quadrupole couplings of various elements lay typically 10% from the measured ones, and within 25% four times in five, though small ones can be far off."}, "notes": ["The gradients are for atoms at rest. Vzz is the tensor's principal value of largest size. A coupling is the size of eQVzz/h, for the isotope's tabulated quadrupole moment Q (Stone, IAEA, INDC(NDS)-0833, 2021).", "The remaining notes are on the crystal's structure and ground state.", "The gap in r²SCAN is typically 20 to 30% too narrow, by our tests."], "caution": "The crystal's structure or ground state is in some doubt; see the notes after the results.", "values": {"sites": {"Na": {"Vzz_1e21_V_per_m2": -0.032, "asymmetry": 0.0, "isotope": "23Na", "quadrupole_coupling_size_MHz": 0.082, "highest_NQR_line_MHz": 0.041}, "Al": {"Vzz_1e21_V_per_m2": -0.3, "asymmetry": 0.0, "Vzz_axis": "along ⟨100⟩", "isotope": "27Al", "quadrupole_coupling_size_MHz": 1.06, "highest_NQR_line_MHz": 0.318}, "Si": {"Vzz_1e21_V_per_m2": 0.26, "asymmetry": 0.0}, "O": {"Vzz_1e21_V_per_m2": 5.86, "asymmetry": 0.27, "isotope": "17O", "quadrupole_coupling_size_MHz": 3.63, "highest_NQR_line_MHz": 1.07}, "Cl": {"Vzz_1e21_V_per_m2": 0.0}}}, "structure": {"cell": {"a": 8.867}, "sites": [["Na", "8e", 0.1771, 0.1771, 0.1771], ["Al", "6c", 0.25, 0.5, 0], ["Si", "6d", 0.25, 0, 0.5], ["O", "24i", 0.0641, 0.3612, 0.649], ["Cl", "2a", 0, 0, 0]], "relaxed_in": "r²SCAN", "starting_structure": "a measured one from the Crystallography Open Database"}, "ground_state": {"method": "r²SCAN", "program": "dft", "energy_above_hull_meV_per_atom": 0, "magnetic_order": "none"}, "notes_on_the_results": {"notes": ["Among the atoms of Al, Vzz lies along 3 different directions.", "By Löwdin's projections, Al's p orbital along the axis of Vzz holds 0.38 electrons, and the two across it 0.40 each on average. These counts move charge from anions to cations, so they compare only between sites with like neighbours, and to about 0.03 electron. In our tests an imbalance of under 0.2 electron followed the gradient poorly.", "The remaining notes are on the crystal's structure and ground state.", "Learned potentials relaxed some other structures of this formula and put them higher, and DFT didn't calculate them, so one may still be lower."]}, "run_times": {"this_property": ["r²SCAN single point with electric field gradients (46 atoms, 54 k-points): 37 s on 4 vCPUs (AMD EPYC).", "r²SCAN single point (46 atoms, 54 k-points): 48 s on 4 vCPUs (AMD EPYC).", "Together these used 5.7 vCPU-minutes."]}}